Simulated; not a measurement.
{"title": "The residual resistivity of TaN (WC type) with C on sites of N, 11.8 for each 100 of all its sites, which is 24% of its N sites: a null result", "composition, at.%": {"Ta": 50.0, "N": 38.2, "C": 11.8}, "the perfect crystal": "TaN (WC type), P-6m2 (187)", "series": ["The residual resistivity of TaN (WC type) with C on sites of N", "The residual resistivity of TaN (WC type) with defects, about 12 for each 100 of all the crystal's sites", "The residual resistivity of nitrides with C on sites of N, about 12 for each 100 of all the crystal's sites"], "method": "The Kubo–Greenwood formula, summed by our own script on the levels and velocities of plane-wave PAW DFT in VASP 6.6.1, in r²SCAN, PBEsol and LDA, all on structures that PBEsol relaxed at 520 eV on 2×2×2 k-points. Each method has one self-consistent run on each cell, on 8 other inequivalent k-points, at 400 eV, with a Gaussian smearing of 0.1 eV and the PBE PAW datasets C, N and Ta. The runs have no spin, and no moments were tried. A periodic cell conducts perfectly by itself, so each one's conductivity, as a mean over directions, was summed with an added scattering rate η of 0.1 to 0.5 eV (a Lorentzian's half width), and fitted to 1/(ρ + aη) + cη. The result is the cells' mean ρ, and the extrapolation is our own. The atoms are at rest, so it leaves out phonons, as well as grain boundaries, surfaces, spin–orbit coupling and localisation beyond the cell.", "structures found by": "Three supercells of different shapes each had 102 Ta and 102 N sites. In each, 24 random N atoms were replaced by C. Each cell was shaken and relaxed on the learned potential PET-MAD, and PBEsol then relaxed its atoms and its cell. The disorder is frozen in, and wasn't annealed. We didn't calculate whether the crystal would hold so much, or would hold it in this form, so a real film may instead have other defects, clusters or a second phase.", "our tests": "We compared about 680 of our results with about 3 defects for each 100 sites, in PBEsol, with the dilute limit by another method and program, which they needn't match exactly. In hosts with ample carriers, about 530 defects with no spin gave a median of 0.99 times that limit, with four fifths between 0.78 and 1.22 times, and all between 0.3 and 2.5. Another 70 weak scatterers, whose limit is under 5 µΩ·cm, gave 0.8 to 2.3 times, and 34 that were run with spin 0.2 to 1.9. In semimetals and other hosts with few carriers, 46 gave 0.1 to 3.3 times. That leaves out the cases that we call unresolved and ten whose guests lay in another place, and no larger amount was compared. The functionals share these errors, so their spread is no bound on them.", "lab check": "This method narrowly passed its lab check on crystals. r²SCAN (or PBEsol, for three with moments) was off by a factor of 1.32 on average, where our limit for passing is 1.35, against the measured residual resistivities of 21 crystals with 2 to 26% of vacancies or solutes. It gave 0.6 to 1.3 times the measured value, but 3.5 times for one nitride whose perfect crystal is unstable. It put in the right order all ten pairs that differ only in amount, and whose measured values differ by over 20%. None had interstitials or exchanged atoms, and none was of NiAl, TiN, Ru, Mo, Rh or Ir.", "results": {"r²SCAN": {"the residual resistivity, in µΩ·cm": null, "what the fit gave, which isn't to be taken as the resistivity, µΩ·cm": 30.9, "the same for the perfect crystal, which should give zero, µΩ·cm": 268.8, "states at the Fermi level, per eV and atom": 0.42}, "PBEsol": {"the residual resistivity, in µΩ·cm": null, "what the fit gave, which isn't to be taken as the resistivity, µΩ·cm": 27.4, "the same for the perfect crystal, which should give zero, µΩ·cm": 179.2, "states at the Fermi level, per eV and atom": 0.43, "the perfect crystal's states there": 0.033}, "LDA": {"the residual resistivity, in µΩ·cm": null, "what the fit gave, which isn't to be taken as the resistivity, µΩ·cm": 26.4, "the same for the perfect crystal, which should give zero, µΩ·cm": 178.3, "states at the Fermi level, per eV and atom": 0.42, "the perfect crystal's states there": 0.033}}, "the relaxed cells, in PBEsol": {"density, g/cm³": 15.0, "the perfect crystal's density, g/cm³": 15.2, "swelling over the perfect crystal with as many sites, % by volume (unsure by 0.5 points or more)": 1.3, "the largest principal strain of any cell against the perfect crystal, at equal volumes, % (unsure by up to 2 points)": 0.8, "rms move of the atoms from their sites, Å": 0.02, "shortest and typical distance from an atom of the first element to the nearest of the second, Å": {"C–C": [2.86, 2.92], "C–N": [2.84, 2.87], "C–Ta": [2.2, 2.21], "N–N": [2.84, 2.86], "N–Ta": [2.2, 2.21], "Ta–Ta": [2.83, 2.86]}}, "the first cell": {"vectors, Å": [[8.839, 0.0, -8.589], [5.893, 10.207, 5.726], [7.365, -7.654, 8.588]], "atoms, Å": [["C", 4.41, 0.85, 1.43], ["C", 10.3, -4.26, 7.16], ["C", 8.84, -1.69, 4.29], ["C", 4.43, 5.96, 4.3], ["C", 10.3, 0.86, 10.02], ["C", 8.83, 3.38, 1.43], ["C", 8.84, 3.39, -4.3], ["C", 14.72, -1.7, -1.43], ["C", 14.71, -1.71, 4.29], ["C", 13.24, 0.84, 1.43], ["C", 13.26, 0.86, 10.02], ["C", 11.78, 3.39, -4.3], ["C", 11.78, 3.39, 1.43], ["C", 10.31, 5.95, -1.44], ["C", 10.31, 5.96, 1.43], ["C", 10.3, 5.95, 4.3], ["C", 16.2, 0.87, 4.29], ["C", 16.2, 0.87, 7.15], ["C", 8.83, 8.51, 1.44], ["C", 14.74, 3.41, 1.43], ["C", 13.27, 5.96, 4.29], ["C", 13.27, 5.95, 7.16], ["C", 5.89, -1.7, 1.43], ["C", 11.8, -6.8, 4.29], ["N", 1.47, 0.83, 1.43], ["N", 7.36, -4.27, 7.16], ["N", 5.87, -1.71, 4.3], ["N", 4.43, 0.84, -1.43], ["N", 4.41, 0.84, 4.3], ["N", 10.32, -4.25, 4.29], ["N", 2.95, 3.41, 1.42], ["N", 8.86, -1.7, 1.43], ["N", 8.84, -1.7, 7.16], ["N", 7.38, 0.84, -4.3], ["N", 7.39, 0.84, -1.43], ["N", 7.37, 0.84, 1.43], ["N", 7.37, 0.86, 4.3], ["N", 7.35, 0.87, 7.15], ["N", 5.88, 3.41, 1.43], ["N", 5.91, 3.4, 4.3], ["N", 13.27, -4.26, 1.42], ["N", 13.25, -4.25, 4.29], ["N", 5.91, 3.4, -1.43], ["N", 11.78, -1.71, -1.44], ["N", 11.78, -1.7, 1.43], ["N", 11.79, -1.71, 4.29], ["N", 11.78, -1.69, 7.16], ["N", 11.79, -1.71, 10.01], ["N", 10.31, 0.84, -4.29], ["N", 10.31, 0.83, -1.44], ["N", 10.31, 0.83, 1.43], ["N", 10.31, 0.85, 4.31], ["N", 10.3, 0.86, 7.15], ["N", 8.82, 3.39, -1.43], ["N", 8.83, 3.39, 4.31], ["N", 8.83, 3.41, 7.16], ["N", 7.35, 5.95, 1.43], ["N", 7.36, 5.95, 4.31], ["N", 7.37, 5.97, 7.17], ["N", 16.19, -4.26, 1.42], ["N", 14.73, -1.72, 1.42], ["N", 14.7, -1.72, 7.16], ["N", 13.25, 0.84, -1.44], ["N", 13.23, 0.85, 4.3], ["N", 13.23, 0.87, 7.15], ["N", 5.9, 8.53, 4.31], ["N", 11.79, 3.4, -1.44], ["N", 11.77, 3.39, 4.31], ["N", 11.77, 3.39, 7.16], ["N", 11.78, 3.42, 10.03], ["N", 10.29, 5.95, 7.17], ["N", 10.31, 5.95, 10.03], ["N", 8.83, 8.52, 4.31], ["N", 2.93, -1.71, 1.44], ["N", 17.66, -1.7, 1.42], ["N", 17.68, -1.7, 4.28], ["N", 16.21, 0.85, 1.42], ["N", 14.74, 3.41, -1.44], ["N", 14.73, 3.41, 4.3], ["N", 14.72, 3.41, 7.15], ["N", 14.71, 3.41, 10.02], ["N", 8.83, -6.8, 7.16], ["N", 13.29, 5.97, -1.43], ["N", 13.28, 5.99, 1.42], ["N", 7.35, -4.27, 4.3], ["N", 11.82, 8.52, 1.43], ["N", 5.9, -1.69, -1.44], ["N", 19.17, 0.88, 4.3], ["N", 11.81, 8.53, -1.44], ["N", 17.69, 3.42, 1.43], ["N", 17.69, 3.42, 4.3], ["N", 17.7, 3.42, 7.15], ["N", 16.22, 5.97, 1.43], ["N", 16.23, 5.96, 4.29], ["N", 10.32, -4.26, 1.43], ["N", 14.75, 8.51, -1.43], ["N", 8.86, -1.7, -4.3], ["N", 8.86, -1.69, -1.44], ["N", 20.63, 3.41, 4.3], ["N", 14.75, -6.8, 1.42], ["N", 13.26, -4.26, -1.43], ["N", 11.78, -1.7, -4.29], ["Ta", 7.37, -7.65, 8.59], ["Ta", 5.89, -5.1, 5.73], ["Ta", 4.42, -2.55, 2.86], ["Ta", 16.2, 2.56, 11.44], ["Ta", 2.95, 0.0, 0.0], ["Ta", 2.95, 0.0, 2.86], ["Ta", 8.83, -5.1, 2.86], ["Ta", 8.84, -5.1, 5.73], ["Ta", 8.84, -5.11, 8.58], ["Ta", 7.37, -2.56, 0.0], ["Ta", 7.36, -2.56, 2.86], ["Ta", 7.36, -2.55, 5.72], ["Ta", 5.91, 0.01, -5.72], ["Ta", 5.9, 0.0, -2.87], ["Ta", 5.89, 0.0, 0.01], ["Ta", 5.89, -0.01, 2.85], ["Ta", 5.89, -0.01, 5.73], ["Ta", 4.41, 2.55, 0.0], ["Ta", 4.42, 2.55, 2.86], ["Ta", 11.78, 5.1, -5.72], ["Ta", 11.8, -5.1, 0.0], ["Ta", 11.79, -5.11, 2.87], ["Ta", 11.78, -5.11, 5.72], ["Ta", 10.32, -2.55, -2.86], ["Ta", 10.32, -2.56, 0.0], ["Ta", 10.31, -2.55, 2.87], ["Ta", 10.31, -2.55, 5.72], ["Ta", 10.31, -2.55, 8.58], ["Ta", 8.85, 0.0, -5.73], ["Ta", 8.85, 0.0, -2.86], ["Ta", 8.85, 0.0, 0.0], ["Ta", 8.84, -0.01, 2.87], ["Ta", 8.83, 0.0, 5.72], ["Ta", 8.83, 0.0, 8.59], ["Ta", 7.37, 2.55, -2.87], ["Ta", 7.37, 2.55, 0.01], ["Ta", 7.36, 2.55, 2.86], ["Ta", 7.36, 2.55, 5.73], ["Ta", 13.25, -2.55, 8.59], ["Ta", 5.89, 5.1, 2.87], ["Ta", 5.89, 5.11, 5.72], ["Ta", 14.74, -5.1, 0.0], ["Ta", 14.73, -5.1, 2.87], ["Ta", 13.26, -2.55, -2.86], ["Ta", 13.26, -2.55, 0.0], ["Ta", 13.26, -2.55, 2.87], ["Ta", 13.25, -2.55, 5.72], ["Ta", 11.79, -0.01, -2.86], ["Ta", 11.79, -0.01, 0.01], ["Ta", 11.78, -0.01, 2.86], ["Ta", 11.77, 0.0, 5.73], ["Ta", 11.77, 0.01, 8.6], ["Ta", 11.78, 0.01, 11.45], ["Ta", 10.31, 2.54, -5.72], ["Ta", 10.31, 2.54, -2.87], ["Ta", 10.31, 2.55, 0.01], ["Ta", 10.3, 2.55, 2.85], ["Ta", 10.3, 2.55, 5.73], ["Ta", 10.31, 2.55, 8.6], ["Ta", 16.2, -2.55, 5.72], ["Ta", 8.84, 5.1, 0.01], ["Ta", 8.84, 5.1, 2.86], ["Ta", 8.83, 5.11, 5.72], ["Ta", 8.84, 5.11, 8.59], ["Ta", 7.36, 7.66, 2.85], ["Ta", 7.36, 7.66, 5.72], ["Ta", 16.2, -2.56, -0.01], ["Ta", 16.2, -2.56, 2.87], ["Ta", 14.73, -0.01, 0.0], ["Ta", 14.73, 0.0, 2.87], ["Ta", 14.72, 0.01, 5.72], ["Ta", 14.72, 0.01, 8.59], ["Ta", 13.26, 2.55, -2.87], ["Ta", 13.26, 2.55, 0.01], ["Ta", 13.26, 2.55, 2.85], ["Ta", 13.25, 2.55, 5.72], ["Ta", 13.25, 2.55, 8.59], ["Ta", 13.25, 2.56, 11.45], ["Ta", 11.79, 5.1, -2.87], ["Ta", 11.79, 5.11, 0.0], ["Ta", 11.78, 5.11, 2.86], ["Ta", 11.78, 5.1, 5.72], ["Ta", 11.78, 5.11, 8.58], ["Ta", 10.32, 7.67, 0.0], ["Ta", 10.32, 7.66, 2.86], ["Ta", 10.31, 7.65, 5.72], ["Ta", 17.67, 0.01, 2.86], ["Ta", 17.68, 0.01, 5.73], ["Ta", 16.2, 2.56, 0.01], ["Ta", 16.21, 2.56, 2.86], ["Ta", 16.21, 2.56, 5.72], ["Ta", 16.2, 2.55, 8.59], ["Ta", 14.74, 5.11, 0.01], ["Ta", 14.74, 5.11, 2.86], ["Ta", 14.73, 5.11, 5.72], ["Ta", 13.27, 7.66, -2.87], ["Ta", 13.28, 7.66, 0.0], ["Ta", 13.27, 7.66, 2.87], ["Ta", 19.15, 2.56, 2.86], ["Ta", 19.16, 2.56, 5.73], ["Ta", 17.69, 5.11, 2.86], ["Ta", 16.21, 7.66, 0.0]]}, "notes_on_the_results": {"doubts": ["This method couldn't resolve the resistivity, so none is given. The perfect crystal should give zero, but on average over the functionals it gives over half as much as these cells, as the fit can take low transitions between a crystal's own bands for scattering."]}, "run_times": ["relaxations with the learned potential PET-MAD, and not DFT, 4 runs (204 atoms): 33 to 38 s each on 4 vCPUs (AMD EPYC).", "PBEsol relaxation, in VASP, 4 runs (204 atoms): 914 to 1,830 s each on 32 vCPUs (AMD EPYC).", "r²SCAN single point with optical matrix elements, in VASP, 6 runs (204 atoms): 1,203 to 2,256 s each on 32 vCPUs (AMD EPYC, Intel Xeon).", "PBEsol single point with optical matrix elements, in VASP, 6 runs (204 atoms): 691 to 1,512 s each on 32 vCPUs (AMD EPYC, Intel Xeon).", "LDA single point with optical matrix elements, in VASP, 6 runs (204 atoms): 591 to 1,453 s each on 32 vCPUs (AMD EPYC, Intel Xeon)."]}